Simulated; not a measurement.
{"formula": "Fr2MnBr4", "space_group": "P2_1/m", "property": "refractive index and optical absorption", "method": {"name": "r²SCAN+U+rVV10 by independent particles, moved to HSE06's gap, without excitons, local fields, phonons or spin–orbit coupling", "program": "dft", "known_error": "We have no test on magnets, and in our tests on 54 other crystals with direct gaps over 1.2 eV, it missed the refractive index measured below the gap by 3% on average."}, "notes": ["In a magnet one shift for all transitions is crude, and those within an ion's own shell, which colour many such crystals, are missing.", "Spin–orbit coupling, which is left out, narrows the band gap by an estimated 0.07 eV, and may move the onsets by as much.", "The onsets share the error of HSE06's gap. We have no test on such salts of divalent manganese, and in our tests on ten ionic halides without moments, to which it gave 4 to 6 eV, HSE06 was 1.1 to 2.6 eV narrower than the measured band gap.", "The remaining notes are on the crystal's structure and ground state.", "Nearly all the compounds of Fr from which the hull is built are copies of like elements' compounds, so a missing competing phase is likelier than usual.", "In our tests on five chlorides and bromides, the gap in r²SCAN with a U was up to 1.5 eV too narrow.", "r²SCAN+U+rVV10 can choose the wrong magnetic order, or give one to a crystal that really has none."], "caution": "The crystal's structure or ground state is in some doubt; see the notes after the results.", "values": {"refractive_index_at_long_wavelengths": 1.75, "electronic_permittivity": 3.05, "refractive_index_at_589_nm": 1.78, "refractive_index_at_589_nm_by_polarisation": {"along b": 1.77, "at 55° from a": 1.78, "at 34° from c": 1.78}, "birefringence_at_long_wavelengths": 0.011, "birefringence_at_589_nm": 0.011, "abbe_number": 34, "onset_of_direct_absorption_at_1_per_μm_eV": 4.84, "onset_above_band_gap_eV": 0.19, "onset_of_direct_absorption_at_10_per_μm_eV": 5.82, "direct_absorption_at_589_nm_per_μm": 0, "efficiency_of_an_ideal_solar_cell_0.5_μm_thick_by_direct_absorption_percent": 0.0}, "structure": {"cell": {"a": 7.316, "b": 7.673, "c": 10.52, "beta": 110.83}, "sites": [["Fr", "2e", 0.1531, 0.25, 0.3955], ["Fr", "2e", 0.3051, 0.25, 0.9725], ["Mn", "2e", 0.6688, 0.25, 0.7669], ["Br", "2e", 0.8368, 0.25, 0.0247], ["Br", "2e", 0.9082, 0.25, 0.648], ["Br", "4f", 0.4492, 0.509, 0.7058]], "relaxed_in": "r²SCAN+U+rVV10 (U = 1.7 eV on Mn)", "starting_structure": "a guess, made by putting other elements into another crystal's structure, with its cell estimated from like compounds, by learned potentials and a fit to DFT's volumes"}, "ground_state": {"method": "r²SCAN+U+rVV10", "program": "dft", "energy_above_hull_meV_per_atom": 29, "magnetic_order": "antiferromagnetic", "kind_of_order_is_decided_in_this_method": false}, "notes_on_the_results": {"notes": ["Every transition is moved up by 0.61 eV, which makes the least direct gap 4.66 eV, as in HSE06. That is also its band gap.", "The transition across r²SCAN+U+rVV10's least direct gap is allowed: its Kane energy 2|p|²/m is 1.12 eV, as a mean over polarisations.", "Some polarisation reaches 1 per μm at 4.69 eV, and at 4.94 eV all of them do, a spread of 0.25 eV. The first polarisation lies at 11° from b and the last at 27° from a, 89° apart.", "Up to 12 eV, the mean ε₂, smoothed by 0.1 eV, has peaks of 2.4 at 6.2 eV and 4.5 at 8.1 eV.", "The remaining notes are on the crystal's structure and ground state.", "Another structure of this formula, one built by analogy in space group I4/mmm, lies 13 meV per atom below the crystal.", "The magnetic order is undecided, since the lowest states are too close to rank with confidence.", "The gap depends on the order: in r²SCAN+U+rVV10 and on the same k-points, another state, with a net moment of 5.0 μB per formula unit, has a gap that is 0.36 eV narrower."]}, "run_times": {"this_property": ["HSE06 single point (28 atoms, 9 k-points, spin-polarised): 81 s on 32 vCPUs (Intel Xeon).", "r²SCAN+U+rVV10 single point with independent-particle optics (28 atoms, 40 k-points, 204 empty bands, k·p interpolation between the k-points, spin-polarised): 76 min on 32 vCPUs (Intel Xeon).", "r²SCAN+U+rVV10 single point with independent-particle optics (28 atoms, 40 k-points, 1 k-point for the optics, 104 empty bands, spin-polarised): 3.1 min on 16 vCPUs (Intel Xeon).", "Together these used 42 vCPU-hours."]}}